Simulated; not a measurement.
{"formula": "Sc5Zr5Ge6", "space_group": "Amm2", "property": "plasma frequency and Fermi velocity", "method": {"name": "r²SCAN", "program": "The DFT code and BoltzTraP2 26.3.1", "known_error": "In our tests on 28 metals, its plasma frequencies missed the measured ones by 13% in the median and were mostly too high, most of all in the magnets Fe and FeSn, at 1.7 and 2.6 times the measured."}, "notes": ["BoltzTraP2 interpolated the bands from 315 irreducible k-points. The sums over the Fermi surface are at 300 K, without spin–orbit coupling. The plasma frequency is Drude's, unscreened. All electrons are taken to have one mean free path λ, which isn't calculated. Correlations that make electrons heavier are left out."], "values": {"plasma_frequency_eV": 1.73, "rms_fermi_velocity_1e5_m_per_s": 2.5, "resistivity_times_mean_free_path_1e-16_ohm_m2": 42.3, "lowest_plasma_frequency_eV": 1.7, "highest_plasma_frequency_eV": 1.77, "resistivity_times_mean_free_path_along_best_axis_1e-16_ohm_m2": 36.4, "resistivity_times_mean_free_path_along_worst_axis_1e-16_ohm_m2": 47.2}, "structure": {"cell": {"a": 5.701, "b": 13.811, "c": 8.012}, "sites": [["Sc", "2a", 0, 0, 0], ["Sc", "8f", 0.2509, 0.1671, 0.2514], ["Zr", "2b", 0.5, 0, 0.5027], ["Zr", "4d", 0, 0.1238, 0.6255], ["Zr", "4e", 0.5, 0.1236, 0.8737], ["Ge", "2a", 0, 0, 0.359], ["Ge", "2b", 0.5, 0, 0.1401], ["Ge", "4d", 0, 0.194, 0.9463], ["Ge", "4e", 0.5, 0.195, 0.5557]], "relaxed_in": "r²SCAN", "starting_structure": "a calculated one from the Alexandria database"}, "ground_state": {"method": "r²SCAN", "program": "dft", "energy_above_hull_meV_per_atom": 14, "magnetic_order": "none"}, "notes_on_the_results": {"notes": ["The plasma frequency is 1.77 eV along c, 1.72 along a and 1.70 along b, with a root mean square of 1.73. On their own k-mesh, these sums have 0.36 states per eV and atom at the Fermi level.", "The resistivity times λ is 36.4 × 10⁻¹⁶ Ω m² along c, 44.9 along b and 47.2 along a, with a harmonic mean of 42.3."]}, "run_times": {"this_property": ["r²SCAN single point with band energies, 5 runs (16 atoms, 175 k-points): from 22 s (bands at 52 k-points) to 57 s (bands at 320 k-points) on 16 vCPUs (AMD EPYC), summing to 3.3 min.", "BoltzTraP2, band interpolation and Boltzmann transport, 3 runs (16 atoms, 8 bands): from 3 s (52 irreducible k-points) to 4 s (315 irreducible k-points) on 4 vCPUs (AMD EPYC), summing to 11 s.", "Together these used 54 vCPU-minutes."]}}